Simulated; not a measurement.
{"material": "amorphous SiO₂/largely crystalline HfO₂ with an oxide layer of 50% Li and 50% Ti", "family": "dipole layers between amorphous silica and largely crystalline hafnia", "design": {"dopant": "Li", "codopant": "Ti", "share": 50}, "added_cations_1e14_per_cm2": {"Li": 3.63, "Ti": 3.63}, "method": "Learned potentials made this structure. NEP89 quenched the two films, and PET-MAD relaxed them, and then, with every mass set to 25 u, melted the middle of the stack at 5000 K, held it at 3200 K for 4.5 ps, cooled it to 1400 K in 9 ps and then to 100 K, and relaxed it. r²SCAN at 500 eV (PAW, Γ point, dipole correction) then relaxed it for up to 12 steps, towards 0.12 eV/Å. Atoms tagged 0 stayed where the potentials put them, and those tagged 2 moved as one body. The undoped stacks' and crystalline oxides' values were calculated beforehand in the DFT code, with the same PAW files. A threshold shift is the vacuum step of a blank, which is the same stack with a layer of HfO₂, less this stack's.", "check_against_measurements": "This method missed its check: for six elements, differences between mean shifts were 0.32 V off, where 0.25 was allowed and predicting no change gives 0.44. That supports a large change's direction, and not its size. The other quantities are unchecked. No measured shift was compared for Li. Measured with Ti alone, in other stacks: about +0.25 V for 1 nm of its oxide (Maeng et al., Applied Physics Letters 96, 082905, 2010).", "limits": "There is no silicon channel, gate metal or fixed charge, and the layer was put at the interface by hand. The potentials have no explicit long-range electrostatics. PET-MAD's energies favour large dipoles more than r²SCAN's do, so it probably exaggerates differences between layers. The slab's free faces can set its gap. The melt's height is fixed by an assumed volume for each oxide, which the added thickness mostly repeats.", "note": "This is one small glass. Its step scatters from glass to glass by 0.6 to 1.2 V, depending on the layer, so only the mean of many is a prediction. A state's shares are as the DFT code divides it among the atoms, and another division would give other shares.", "zero_of_the_shifts": "The blank only adds HfO₂ to HfO₂, which should shift nothing, yet its vacuum step lies 0.26 ± 0.05 V from that of the stack with no layer, for an unknown cause. So the zero of these shifts is unsure by about that much, and those from the blank were mostly more negative than the measured ones.", "threshold_shift_of_all_cells_V": {"mean": -0.652, "standard_error": 0.075, "cells": 128, "mean_from_the_stack_with_no_layer": -0.387}, "r2SCAN": {"vacuum_step_hafnia_less_silica_eV": -0.233, "slab_gap_eV": 2.619, "highest_filled_state_shares": {"Si": 0.0, "O": 0.95, "Hf": 0.05, "Ti": 0.0, "Li": 0.0}, "lowest_empty_state_shares": {"Si": 0.01, "O": 0.21, "Hf": 0.02, "Ti": 0.76, "Li": 0.0}, "threshold_shift_V": -1.295, "largest_force_left_eV_per_angstrom": 0.095, "dopants": {"Li": {"effective_coordination_number": 3.68, "oxygen_bond_angstrom": 2.034, "share_of_its_oxygens_on_Si": 0.83, "share_of_its_oxygens_on_Hf": 0.42}, "Ti": {"effective_coordination_number": 4.09, "oxygen_bond_angstrom": 1.835, "share_of_its_oxygens_on_Si": 0.53, "share_of_its_oxygens_on_Hf": 0.47}}, "Si_O_Si_bridges": 40, "oxygens_on_one_Si": 16, "O_O_bonds": 0}, "structure_from_the_learned_potentials": {"cell_angstrom": [10.5, 10.5, 28.0], "elements": "Si O O O O O O O O O Si O Si O O Si Si Si O O O O Si O O O O O Si O O Si O O O Si Si O O O O O O O O Si O Si O O Si Si Si O Si Si Si Si O O Si O O Si O O O Si O O Si O O O Hf Hf Hf O O Hf Hf O O O O Hf O O O Hf O O Hf O O O Hf O O Hf Hf Hf O Hf O O O O Hf O Hf O O O Hf Hf O O O O Hf O Hf O Hf O O O O Hf O O O O O O O Hf O O O O Hf Hf Ti O Ti Li O Ti O O Li O Li O Ti Li O O O O", "tags": "101111111000101100001001001001001111110001001000101111111000110011000111211211111111222211121212121221211221222221112122212122121222112111211222111111111111111111", "positions_angstrom": [[6.638, 5.777, 11.912], [1.604, 3.578, 8.562], [9.041, 1.538, 9.693], [0.683, 2.599, 10.822], [5.73, 5.389, 13.22], [8.339, 9.585, 9.669], [6.265, 9.843, 12.733], [5.938, 5.108, 10.58], [3.592, 0.778, 10.443], [5.848, 6.997, 8.925], [1.526, 3.075, 7.029], [8.261, 9.441, 5.298], [9.016, 1.08, 13.628], [1.726, 1.472, 6.964], [9.369, 8.192, 11.778], [1.225, 8.531, 15.861], [8.939, 3.014, 5.944], [4.393, 4.19, 6.971], [9.164, 0.213, 7.421], [5.529, 4.785, 5.913], [5.28, 2.021, 11.988], [5.599, 0.946, 6.127], [9.341, 0.075, 5.803], [2.388, 8.008, 14.833], [7.541, 5.536, 7.482], [2.897, 3.779, 6.366], [2.879, 2.287, 12.77], [0.413, 10.182, 5.542], [8.28, 0.438, 8.742], [1.288, 7.323, 16.992], [4.138, 5.215, 8.204], [7.196, 8.347, 5.93], [1.457, 7.019, 12.281], [5.225, 9.216, 10.457], [0.687, 0.08, 10.12], [10.273, 1.271, 10.726], [1.238, 9.266, 9.357], [3.066, 5.021, 12.753], [1.435, 9.415, 7.782], [3.192, 10.084, 5.893], [8.231, 4.339, 5.241], [9.822, 0.871, 12.221], [5.116, 2.912, 7.667], [6.744, 0.899, 8.456], [8.418, 6.914, 9.658], [7.1, 5.345, 5.923], [7.702, 2.66, 6.968], [7.386, 6.855, 8.426], [2.732, 8.948, 9.868], [7.171, 6.848, 5.242], [1.721, 3.613, 10.132], [4.854, 5.861, 9.553], [3.789, 2.066, 11.402], [9.851, 1.919, 14.703], [4.023, 9.911, 9.669], [9.153, 8.286, 10.212], [5.534, 8.653, 11.919], [1.708, 10.411, 6.525], [7.702, 8.119, 7.46], [9.097, 1.572, 5.152], [2.85, 3.677, 13.632], [9.226, 3.983, 17.28], [4.488, 10.1, 8.122], [6.295, 1.896, 7.265], [0.152, 8.099, 9.558], [3.286, 3.304, 10.479], [5.653, 8.899, 5.948], [4.717, 10.113, 6.513], [10.487, 3.394, 6.455], [1.376, 5.087, 10.698], [2.449, 6.003, 11.585], [3.663, 6.376, 10.539], [4.804, 5.925, 22.847], [1.073, 5.979, 19.177], [5.172, 6.311, 17.634], [6.242, 9.428, 21.321], [1.196, 0.655, 18.139], [1.472, 3.851, 14.413], [10.034, 5.387, 15.198], [8.124, 0.515, 18.697], [8.435, 8.786, 15.684], [3.572, 5.897, 18.761], [7.085, 2.376, 18.966], [6.392, 5.941, 19.198], [2.362, 5.927, 22.796], [0.992, 2.428, 21.315], [10.054, 9.427, 22.847], [5.128, 0.678, 21.029], [3.951, 3.399, 17.715], [3.802, 2.047, 16.336], [1.383, 9.392, 19.182], [10.376, 7.678, 21.033], [2.351, 7.65, 18.746], [5.129, 7.676, 21.034], [4.131, 0.561, 17.541], [10.378, 4.178, 21.031], [0.216, 3.194, 15.913], [2.362, 2.428, 22.789], [6.617, 7.739, 17.194], [8.908, 4.176, 22.424], [6.245, 2.427, 21.326], [7.586, 4.248, 18.499], [10.054, 5.927, 22.847], [7.949, 7.758, 18.798], [5.202, 1.352, 14.927], [5.128, 4.176, 21.033], [2.403, 0.675, 20.834], [7.647, 1.9, 13.316], [0.993, 5.928, 21.321], [2.362, 9.431, 22.794], [3.656, 4.175, 22.422], [7.613, 2.43, 22.803], [7.656, 4.173, 20.84], [7.451, 4.381, 14.804], [2.422, 4.159, 18.699], [10.26, 5.866, 17.495], [7.655, 0.683, 20.84], [1.391, 2.45, 19.175], [7.655, 7.677, 20.839], [4.803, 9.426, 22.845], [3.656, 0.676, 22.419], [1.543, 9.904, 16.569], [6.242, 5.926, 21.323], [7.832, 7.311, 14.49], [3.657, 7.676, 22.423], [7.612, 9.431, 22.794], [7.435, 10.248, 16.876], [2.406, 4.179, 20.835], [9.037, 9.347, 19.171], [8.907, 7.677, 22.423], [10.056, 2.426, 22.844], [10.376, 0.677, 21.029], [8.865, 5.889, 18.942], [6.218, 4.68, 16.929], [4.803, 2.425, 22.848], [4.062, 8.167, 17.809], [4.711, 6.3, 15.537], [5.453, 9.604, 17.341], [7.613, 5.928, 22.796], [6.412, 9.499, 19.171], [5.082, 9.116, 15.354], [2.405, 7.677, 20.839], [0.993, 9.427, 21.319], [8.908, 0.677, 22.424], [8.515, 5.64, 14.188], [4.283, 8.114, 12.781], [4.167, 7.874, 14.583], [0.386, 8.394, 12.944], [1.312, 4.545, 17.077], [6.053, 1.097, 13.375], [10.389, 8.526, 14.964], [8.196, 5.432, 12.317], [10.34, 6.36, 11.362], [9.209, 7.606, 17.12], [1.312, 5.845, 14.489], [6.583, 7.421, 11.78], [5.65, 4.767, 14.94], [7.987, 8.701, 12.862], [1.792, 1.967, 16.475], [8.535, 10.132, 14.169], [9.84, 1.126, 17.825], [4.08, 3.658, 14.758]]}, "structure_after_r2SCAN": {"cell_angstrom": [10.5, 10.5, 28.0], "elements": "Si O O O O O O O O O Si O Si O O Si Si Si O O O O Si O O O O O Si O O Si O O O Si Si O O O O O O O O Si O Si O O Si Si Si O Si Si Si Si O O Si O O Si O O O Si O O Si O O O Hf Hf Hf O O Hf Hf O O O O Hf O O O Hf O O Hf O O O Hf O O Hf Hf Hf O Hf O O O O Hf O Hf O O O Hf Hf O O O O Hf O Hf O Hf O O O O Hf O O O O O O O Hf O O O O Hf Hf Ti O Ti Li O Ti O O Li O Li O Ti Li O O O O", "tags": "101111111000101100001001001001001111110001001000101111111000110011000111211211111111222211121212121221211221222221112122212122121222112111211222111111111111111111", "positions_angstrom": [[6.734, 5.736, 11.875], [1.604, 3.578, 8.562], [9.06, 1.527, 9.693], [0.73, 2.567, 10.818], [5.866, 5.343, 13.204], [8.367, 9.572, 9.657], [6.379, 9.799, 12.664], [5.98, 5.084, 10.552], [3.632, 0.73, 10.456], [5.848, 6.997, 8.925], [1.526, 3.075, 7.029], [8.261, 9.441, 5.298], [9.141, 1.001, 13.607], [1.726, 1.472, 6.964], [9.429, 8.152, 11.757], [1.43, 8.454, 15.814], [8.939, 3.014, 5.944], [4.393, 4.19, 6.971], [9.164, 0.213, 7.421], [5.529, 4.785, 5.913], [5.406, 2.006, 11.887], [5.599, 0.946, 6.127], [9.341, 0.075, 5.803], [2.587, 7.906, 14.795], [7.541, 5.536, 7.482], [2.897, 3.779, 6.366], [3.015, 2.243, 12.745], [0.413, 10.182, 5.542], [8.28, 0.438, 8.742], [1.496, 7.258, 16.955], [4.138, 5.215, 8.204], [7.196, 8.347, 5.93], [1.482, 6.893, 12.358], [5.268, 9.169, 10.422], [0.726, 0.077, 10.064], [10.314, 1.246, 10.701], [1.266, 9.243, 9.351], [3.198, 4.966, 12.716], [1.435, 9.415, 7.782], [3.192, 10.084, 5.893], [8.231, 4.339, 5.241], [9.919, 0.789, 12.187], [5.116, 2.912, 7.667], [6.744, 0.899, 8.456], [8.443, 6.906, 9.63], [7.1, 5.345, 5.923], [7.702, 2.66, 6.968], [7.386, 6.855, 8.426], [2.756, 8.914, 9.862], [7.171, 6.848, 5.242], [1.772, 3.573, 10.129], [4.876, 5.844, 9.554], [3.89, 2.039, 11.364], [10.003, 1.826, 14.665], [4.052, 9.874, 9.671], [9.183, 8.268, 10.199], [5.621, 8.609, 11.877], [1.708, 10.411, 6.525], [7.702, 8.119, 7.46], [9.097, 1.572, 5.152], [2.986, 3.631, 13.612], [9.426, 3.9, 17.193], [4.488, 10.1, 8.122], [6.295, 1.896, 7.265], [0.185, 8.073, 9.55], [3.344, 3.258, 10.431], [5.653, 8.899, 5.948], [4.717, 10.113, 6.513], [10.487, 3.394, 6.455], [1.436, 5.044, 10.705], [2.509, 5.947, 11.596], [3.69, 6.365, 10.537], [5.074, 5.826, 22.796], [1.31, 5.88, 19.116], [5.408, 6.234, 17.6], [6.513, 9.329, 21.269], [1.451, 0.559, 18.104], [1.587, 3.799, 14.347], [10.189, 5.371, 15.109], [8.367, 0.426, 18.647], [8.612, 8.69, 15.653], [3.805, 5.796, 18.69], [7.338, 2.287, 18.914], [6.64, 5.856, 19.141], [2.633, 5.828, 22.744], [1.263, 2.328, 21.264], [10.325, 9.328, 22.796], [5.398, 0.579, 20.978], [4.148, 3.292, 17.639], [3.993, 1.943, 16.275], [1.632, 9.294, 19.127], [10.647, 7.578, 20.981], [2.581, 7.546, 18.701], [5.4, 7.577, 20.982], [4.335, 0.468, 17.49], [10.649, 4.079, 20.98], [0.413, 3.083, 15.874], [2.633, 2.328, 22.737], [6.852, 7.661, 17.133], [9.179, 4.076, 22.373], [6.516, 2.328, 21.274], [7.822, 4.157, 18.441], [10.325, 5.827, 22.795], [8.189, 7.673, 18.751], [5.385, 1.3, 14.844], [5.399, 4.076, 20.981], [2.674, 0.575, 20.782], [7.789, 1.843, 13.266], [1.264, 5.828, 21.27], [2.633, 9.331, 22.742], [3.927, 4.075, 22.37], [7.884, 2.33, 22.752], [7.927, 4.073, 20.789], [7.62, 4.302, 14.74], [2.638, 4.074, 18.636], [10.482, 5.788, 17.417], [7.926, 0.583, 20.789], [1.641, 2.355, 19.118], [7.926, 7.577, 20.788], [5.074, 9.327, 22.793], [3.927, 0.576, 22.367], [1.781, 9.827, 16.504], [6.513, 5.826, 21.271], [7.97, 7.243, 14.435], [3.928, 7.576, 22.371], [7.883, 9.331, 22.742], [7.654, 10.17, 16.833], [2.677, 4.079, 20.783], [9.274, 9.259, 19.12], [9.178, 7.577, 22.372], [10.327, 2.326, 22.793], [10.647, 0.577, 20.978], [9.105, 5.795, 18.869], [6.42, 4.583, 16.882], [5.074, 2.325, 22.796], [4.303, 8.085, 17.798], [4.914, 6.216, 15.527], [5.67, 9.519, 17.305], [7.884, 5.829, 22.744], [6.654, 9.404, 19.118], [5.287, 9.019, 15.316], [2.676, 7.577, 20.787], [1.264, 9.328, 21.268], [9.179, 0.577, 22.372], [8.661, 5.578, 14.117], [4.384, 8.064, 12.748], [4.362, 7.773, 14.554], [0.437, 8.375, 12.93], [1.506, 4.442, 17.018], [6.186, 1.066, 13.274], [10.579, 8.475, 14.931], [8.302, 5.389, 12.228], [10.363, 6.29, 11.356], [9.434, 7.541, 17.073], [1.37, 5.865, 14.188], [6.668, 7.378, 11.731], [5.82, 4.677, 14.929], [8.054, 8.653, 12.862], [1.993, 1.868, 16.398], [8.662, 10.051, 14.137], [10.094, 1.035, 17.788], [4.215, 3.601, 14.722]]}, "run_times": ["melt and quench of 2 cells with the learned potential PET-MAD, 64 runs (162 atoms): 2,114 to 5,623 s each on 4 vCPUs (AMD EPYC, Intel Xeon).", "r²SCAN relaxation, 128 runs (162 atoms): 72 to 1,006 s each on 16 vCPUs (AMD EPYC, Intel Xeon).", "HSE06 single point, 4 runs (162 atoms): 407 to 1,090 s each on 16 vCPUs (AMD EPYC, Intel Xeon)."]}